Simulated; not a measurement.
{"formula": "SrTiF6", "space_group": "Fm-3m", "property": "Seebeck coefficient against doping and temperature", "of": {"carriers": "holes"}, "method": {"name": "Boltzmann equation at a constant relaxation time, on HSE06's bands with spin–orbit coupling, as our own script fitted them to its levels and r²SCAN's", "program": "The DFT code and BoltzTraP2 26.3.1", "known_error": "In our only tests with gaps over 1 eV in r²SCAN, on three oxides and TiCoSb, whose gaps reach 2.2 eV, it fell short of all 14 measured coefficients, typically by a third."}, "notes": ["BoltzTraP2 interpolated the bands from 23 k-points that symmetry leaves distinct, and misses further points near the edges by about 2 meV.", "Each mass is that of one parabolic band with as many holes and the same conductivity or Seebeck coefficient.", "While one sign of carrier conducts, the coefficient depends on how the relaxation time changes with energy, and not on its length. The second set of values has scattering in proportion to the density of states, which in doped crystals missed measurements by more, nearly always falling short, and sometimes had the wrong sign.", "Doping only moves the Fermi level in the static crystal's bands, which is crude at 10²¹ per cm³. Phonon drag and polarons are left out, and whether the crystal can be so doped or so heated isn't calculated.", "The remaining notes are on the crystal's structure and ground state.", "The gap of a halide in r²SCAN is typically 25 to 35% too narrow, by our tests."], "caution": "Some of these results are doubtful; see the notes after them.", "structure": {"cell": {"a": 8.571}, "sites": [["Sr", "4a", 0, 0, 0], ["Ti", "4b", 0.5, 0.5, 0.5], ["F", "24e", 0.2817, 0, 0]], "relaxed_in": "r²SCAN", "starting_structure": "a calculated one, made by putting other elements into a structure from the Materials Project or the Crystallography Open Database and relaxing it with the learned potential PET-OMat"}, "values": {"net_doping_per_cm3": [1e+18, 1e+19, 1e+20, 1e+21], "seebeck_coefficient_microvolt_per_K": {"300 K": [850, 651, 453, 255], "600 K": [895, 697, 498, 299], "900 K": [911, 713, 515, 315]}, "seebeck_coefficient_with_scattering_by_density_of_states_microvolt_per_K": {"300 K": [825, 627, 429, 234], "600 K": [894, 696, 498, 300], "900 K": [920, 722, 524, 325]}, "conductivity_over_relaxation_time_1e18_per_ohm_m_s": {"300 K": [0.0033, 0.033, 0.33, 3.2], "600 K": [0.0024, 0.024, 0.24, 2.4], "900 K": [0.0019, 0.019, 0.19, 1.9]}, "fermi_level_below_the_valence_band_top_eV": {"300 K": [-0.2, -0.14, -0.08, -0.02], "600 K": [-0.45, -0.33, -0.21, -0.09], "900 K": [-0.71, -0.53, -0.35, -0.17]}, "conductivity_mass_in_electron_masses": {"300 K": [8.4, 8.4, 8.5, 8.7], "600 K": [12, 12, 12, 12], "900 K": [15, 15, 15, 15]}, "seebeck_mass_in_electron_masses": {"300 K": [16, 16, 16, 15], "600 K": [11, 11, 11, 11], "900 K": [8.5, 8.5, 8.5, 8.3]}, "highest_power_factor_over_relaxation_time_1e10_W_per_m_K2_s": {"300 K": 21, "600 K": 21, "900 K": 19}, "doping_at_that_power_factor_per_cm3": {"300 K": 1e+21, "600 K": 1e+21, "900 K": 1e+21}, "seebeck_coefficient_at_that_power_factor_microvolt_per_K": {"300 K": 255, "600 K": 299, "900 K": 315}, "gap_of_these_bands_eV": 7.14}, "ground_state": {"method": "r²SCAN", "program": "dft", "energy_above_hull_meV_per_atom": 14, "magnetic_order": "none"}, "notes_on_the_results": {"notes": ["The holes are so heavy that they may hop rather than move in bands, which the calculation assumes.", "The bands are r²SCAN's, corrected by a fit to HSE06's own levels at 23 k-points. Near the edges the fit misses a point that is left out of it by about 1 meV, on average.", "The bands have a gap of 7.14 eV, against a gap of 5.46 eV in r²SCAN with spin–orbit coupling.", "Within 0.3 eV of their top, the valence bands have maxima at Γ (one valley, shared by 2 bands) and at Γ (one valley, 0.03 eV lower).", "The highest power factor is sought among the dopings of 10¹⁷ to 10²¹ per cm³ that give the coefficient the carriers' own sign, and leave the Fermi level within 0.5 eV of the gap. At 300, 600 and 900 K it is still rising at one of those limits.", "The remaining notes are on the crystal's structure and ground state.", "The crystal lies 14 meV per atom above another structure of this formula, one built by analogy with a form of BaTiF₆, in space group R-3m."]}, "run_times": {"this_property": ["r²SCAN+SOC single point with band energies, 2 runs (8 atoms, 4×4×4 k-mesh): 7 s (bands at 4 k-points) and 10 s (bands at 16 k-points) on 4 vCPUs (AMD EPYC).", "r²SCAN+SOC single point with band energies (8 atoms, 4×4×4 k-mesh, bands at 27 k-points): 7 s on 16 vCPUs (Intel Xeon).", "Gaussian-process model of a hybrid's correction to the bands, 2 runs: 1 s each on 4 vCPUs (AMD EPYC).", "HSE06+SOC single point with band energies (8 atoms, 3×3×3 k-mesh, bands at 19 k-points, light settings): 83 s on 16 vCPUs (Intel Xeon).", "BoltzTraP2, band interpolation and Boltzmann transport (8 atoms, 12 bands, 23 irreducible k-points): 5 s on 4 vCPUs (AMD EPYC).", "BoltzTraP2, band interpolation and search for valleys (8 atoms, 12 bands, 23 irreducible k-points): 2 s on 4 vCPUs (AMD EPYC).", "Together these used 26 vCPU-minutes."]}}